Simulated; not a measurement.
{"formula": "CsGdW2O8", "space_group": "P-3m1", "property": "electric field gradients and quadrupole couplings", "method": {"name": "r²SCAN", "program": "dft", "known_error": "In our tests on 74 crystals, none a known magnet or with a U, 83 quadrupole couplings lay typically 10% from the measured ones, but small ones can be far off, and in four salts with nearly degenerate d orbitals Fe's Mössbauer splittings were mostly 1.6 to 3 times too large."}, "notes": ["The gradients are for atoms at rest. Vzz is the tensor's principal value of largest size. A coupling is the size of eQVzz/h, for the isotope's tabulated quadrupole moment Q (Stone, IAEA, INDC(NDS)-0833, 2021). A site's number counts its element's sites in the structure's order.", "Spin–orbit coupling is left out, which can move the gradients at and beside Gd and W. In our tests it moved some heavy elements' by next to nothing, and Bi's in Bi₂Se₃ by over half.", "The gradient at Gd is less sure than the known error says: in our tests on three metals, Gd's was 0.4 to 1.6 times the measured one.", "We haven't compared a gradient at W with measurement, so the known error doesn't cover it.", "The gradients are those of the magnetic state, whose order, uneven filling of the orbitals or slight distortion can give a site a gradient or an asymmetry that the structure's symmetry forbids. Where it makes a site's atoms differ, the largest is given. An NQR line leaves out the hyperfine field of that order, which would split it.", "The remaining notes are on the crystal's structure and ground state.", "In a wide-gap oxide of Ti, V, Nb, Ta, Mo or W, the gap in r²SCAN is typically 0 to 15% below the measured edge of absorption, by our tests.", "r²SCAN can choose the wrong magnetic order, or give one to a crystal that really has none."], "caution": "The crystal's structure or ground state is in some doubt; see the notes after the results.", "structure": {"cell": {"a": 6.072, "c": 8.232}, "sites": [["Cs", "1a", 0, 0, 0], ["Gd", "1b", 0, 0, 0.5], ["W", "2d", "1/3", "2/3", 0.261], ["O", "2d", "1/3", "2/3", 0.0499], ["O", "6i", 0.172, 0.828, 0.3307]], "relaxed_in": "r²SCAN", "starting_structure": "a calculated one from the Open Quantum Materials Database"}, "values": {"sites": {"Cs": {"Vzz_1e21_V_per_m2": -4.26, "asymmetry": 0.0, "isotope": "133Cs", "quadrupole_coupling_size_MHz": 0.353, "highest_NQR_line_MHz": 0.076}, "Gd": {"Vzz_1e21_V_per_m2": -7.28, "asymmetry": 0.0, "isotope": "155Gd", "quadrupole_coupling_size_MHz": 223, "highest_NQR_line_MHz": 112}, "W": {"Vzz_1e21_V_per_m2": 3.14, "asymmetry": 0.0}, "O1": {"Vzz_1e21_V_per_m2": -0.179, "asymmetry": 0.0, "Vzz_axis": "along c (towards a neighbouring W)", "isotope": "17O", "quadrupole_coupling_size_MHz": 0.111, "highest_NQR_line_MHz": 0.033}, "O2": {"Vzz_1e21_V_per_m2": 2.13, "asymmetry": 0.48, "Vzz_axis": "towards a neighbouring W", "isotope": "17O", "quadrupole_coupling_size_MHz": 1.32, "highest_NQR_line_MHz": 0.379}}}, "ground_state": {"method": "r²SCAN", "program": "dft", "energy_above_hull_meV_per_atom": 32, "magnetic_order": "ferromagnetic", "kind_of_order_is_decided_in_this_method": false}, "notes_on_the_results": {"notes": ["By Löwdin's projections, O1's p orbital along the axis of Vzz holds 1.56 electrons, and the two across it 1.60 each on average; O2's p orbital along the axis of Vzz holds 1.56 electrons, and the two across it 1.67 each on average. These counts move charge from anions to cations, so they compare only between sites with like neighbours, and to about 0.03 electron. In our tests an imbalance of under 0.2 electron followed the gradient poorly.", "The remaining notes are on the crystal's structure and ground state.", "The crystal lies 32 meV per atom above another structure of this formula, one from the Materials Project in space group C2/c.", "The magnetic order is undecided, since the lowest states are too close to rank with confidence.", "The gap depends on the order: in r²SCAN and on the same k-points, another state, with opposed spins and no net moment, has a gap that is 0.08 eV wider."]}, "run_times": {"this_property": ["r²SCAN single point with electric field gradients (12 atoms, 144 k-points, spin-polarised): 78 s on 4 vCPUs (Intel Xeon).", "r²SCAN single point (12 atoms, 144 k-points, spin-polarised): 97 s on 4 vCPUs (Intel Xeon).", "Together these used 12 vCPU-minutes."]}}